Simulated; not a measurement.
{"formula": "La2AgGaTe5", "space_group": "Cmc2_1", "property": "band gap under pressure", "method": {"name": "r²SCAN+rVV10, from cells of slightly less and more volume with the shape and atoms relaxed, at 0 K", "program": "dft", "known_error": "In our tests of r²SCAN on nine mostly stiff crystals without moments, the gap's dE/d ln V was on average 1.0 eV from the measured one and its dE/dP 7 meV per GPa, though a soft crystal's error per GPa can be many times that."}, "notes": ["The slopes leave out spin–orbit coupling, which can change them.", "The remaining notes are on the crystal's structure and ground state.", "r²SCAN+rVV10 puts Cu's and Ag's filled d levels too high, so such a compound's gap is typically 0.6 to 1.1 eV too narrow, and can close."], "structure": {"cell": {"a": 4.332, "b": 19.731, "c": 12.774}, "sites": [["Ag", "4a", 0, 0.2228, 0], ["La", "4a", 0, 0.1185, 0.3383], ["La", "4a", 0, 0.1283, 0.7224], ["Ga", "4a", 0, 0.4282, 0.5674], ["Te", "4a", 0, 0.0415, 0.9557], ["Te", "4a", 0, 0.2879, 0.3511], ["Te", "4a", 0, 0.3132, 0.6675], ["Te", "4a", 0, 0.3638, 0.0272], ["Te", "4a", 0, 0.4982, 0.7433]], "relaxed_in": "r²SCAN+rVV10", "starting_structure": "a calculated one from the Alexandria database"}, "values": {"gap_slope_with_pressure_meV_per_GPa": -45.9, "gap_slope_with_log_volume_eV": 2.18, "least_direct_gap_slope_with_log_volume_eV": 1.42, "hydrostatic_bulk_modulus_GPa": 47.5}, "ground_state": {"method": "r²SCAN+rVV10", "program": "dft", "energy_above_hull_meV_per_atom": 45, "band_gap_eV": 0.61, "band_gap_with_spin_orbit_eV": 0.54, "magnetic_order": "none"}, "notes_on_the_results": {"notes": ["With 2% less and more volume (steps of 0.02 in ln V), and the shape and atoms relaxed, the pressure changes by +1.00 and −0.90 GPa, which is a bulk modulus of 47.5 GPa. Each 1% of volume changes a by 0.23%, b by 0.51% and c by 0.27%.", "The r²SCAN+rVV10 gap changes by −42 meV when squeezed and by +45 meV when stretched, so dE/d ln V is 2.18 eV and dE/dP is −45.9 meV per GPa.", "The least direct gap changes by −26 meV when squeezed and by +30 meV when stretched, so its dE/d ln V is 1.42 eV and its dE/dP is −29.8 meV per GPa."]}, "run_times": {"this_property": ["r²SCAN+rVV10 relaxation in a fixed cell, 6 runs (18 atoms, 80 k-points): from 52 s (4 steps) to 3.1 min (6 steps) on 16 vCPUs (Intel Xeon), summing to 10 min.", "r²SCAN+rVV10 single point with band energies, 3 runs (18 atoms, 80 k-points, bands at 22 k-points): 36 to 42 s each on 16 vCPUs (Intel Xeon), summing to 2.0 min.", "Together these used 3.3 vCPU-hours."]}}